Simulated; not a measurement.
{"formula": "Sr2Rh4Sb3", "space_group": "Cmce", "property": "orbital make-up of the electronic states", "method": {"name": "r²SCAN, with Löwdin's projections of the states", "program": "our DFT code", "known_error": "In our tests on 61 crystals, our DFT code and VASP agreed within 0.05 eV on a centre and 1 point on a share nine times in ten, but another choice of orbitals often changes a share by 10 to 60% of itself, and typically moves a centre by 0.1 eV, or by 0.3 for an early metal's d and 0.7 for a metal's p."}, "notes": ["Our DFT code projects the states on free atoms' orbitals, made orthogonal by Löwdin's method, and our own script averages over energy, so counts and shares are approximate.", "A shell's centre is the mean energy of the middle 80% of its filled states, over all its element's atoms, and its marks are the means around their 10% and 90% points. Its count includes its share of the bonds, so a formally empty shell has one too.", "Energies are from the Fermi level, and states are counted down to −12 eV, or −17 for Sb 5s and Sb 5p. A shell may have gaps between its marks, so its centre is a mean and needn't be a level. Weight in a distant band can pull a mark far out, and the centre too.", "Densities of states are of both spins, and are converged to about 5%, except beside narrow peaks and in dips. Those at the Fermi level are averaged over about 0.1 eV, so beside a steep edge they take in its tail.", "The rest of the states lies in shells that aren't named, such as most elements' outer s, or in no orbital, as between the atoms. Most metals' empty p shells aren't projected on, so their neighbours' counts and shares take in part of that weight.", "The empty d shell of Sr is projected on for the shares, and not for the counts.", "The d shell of Sr is wide enough to take in part of the neighbours' states, so its weight at the Fermi level can be too high.", "These states are calculated without spin–orbit coupling, which would split Sb 5p."], "values": {"filled_shells": {"Rh 4d": {"electrons_per_atom": 8.6, "centre_eV": -2.28, "lower_mark_eV": -4.3, "upper_mark_eV": -1.0}, "Sb 5s": {"electrons_per_atom": 1.6, "centre_eV": -10.12, "lower_mark_eV": -11.5, "upper_mark_eV": -5.5}, "Sb 5p": {"electrons_per_atom": 3.5, "centre_eV": -3.83, "lower_mark_eV": -5.7, "upper_mark_eV": -0.9}}, "states_at_the_fermi_level_per_eV_per_atom": 0.62, "mean_states_per_eV_per_atom_in_ranges_from_the_fermi_level": {"−1.5 to 0 eV": 0.77, "−0.3 to 0 eV": 0.57, "0 to 0.3 eV": 0.47, "0 to 1.5 eV": 0.41}, "shares_at_the_fermi_level_percent": {"Rh 4d": 53, "Sb 5p": 22, "Sr 4d": 11, "Sb 5s": 5, "the rest": 8}, "states_at_the_fermi_level_per_eV_per_atom_of_its_element": {"Sr 4d": 0.3, "Rh 4d": 0.75, "Sb 5s": 0.093, "Sb 5p": 0.42}}, "structure": {"cell": {"a": 6.21, "b": 15.984, "c": 7.503}, "sites": [["Sr", "8f", 0, 0.1004, 0.4166], ["Rh", "8e", 0.25, 0.4266, 0.25], ["Rh", "8f", 0, 0.1764, 0.0137], ["Sb", "4a", 0, 0, 0], ["Sb", "8e", 0.25, 0.2631, 0.25]], "relaxed_in": "r²SCAN", "starting_structure": "a calculated one from the Alexandria database"}, "ground_state": {"method": "r²SCAN", "program": "our DFT code", "energy_above_hull_meV_per_atom": 71, "magnetic_order": "none"}, "notes_on_the_results": {"notes": ["Within 1.5 eV of the Fermi level the density of states, per eV and atom and averaged over about 0.1 eV, is highest (1.75) at the lower end of that range. Within 1.5 eV of the Fermi level it is lowest (0.20) at +1.30 eV."]}, "run_times": {"this_property": ["Our DFT code, r²SCAN single point with density of states, 2 runs (18 atoms, 180 k-points, 1,296-point k-mesh for the density of states): 2.0 to 2.5 min each on 16 vCPUs (Intel Xeon).", "Of these, the runs added for the analysis of the shells (methods run: r²SCAN) used 41 vCPU-minutes.", "Of these, the runs added for the analysis of the Fermi level (methods run: r²SCAN) used 32 vCPU-minutes.", "A calculation may also rest on runs that weren't added for it."]}}